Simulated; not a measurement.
{"formula": "CaPt2InSn", "space_group": "P2_1/m", "property": "Mössbauer parameters", "of": {"nucleus": "119Sn"}, "method": {"name": "r²SCAN", "program": "dft", "known_error": "In our tests its isomer shifts missed 27 measured ones by 0.12 mm/s on average, and its splittings were typically a quarter off, and too large for tin(II)."}, "notes": ["The parameters are for atoms at rest. Velocities are for the γ ray of 23.87 keV. The splitting has the sign of eQVzz, for the excited level's tabulated quadrupole moment Q of −132 mb (Stone, IAEA, INDC(NDS)-0833, 2021).", "The isomer shift is against CaSnO₃ or SnO₂, from the density at the nucleus by a straight line that is fitted to the measured shifts of 27 sites. How well it ranks similar crystals hasn't been tested.", "Spin–orbit coupling is left out, which can move the gradients at and beside Pt, In and Sn. In our tests it moved some heavy elements' by next to nothing, and Bi's in Bi₂Se₃ by over half."], "values": {"sites": {"Sn": {"isomer_shift_mm_per_s": 1.63, "quadrupole_splitting_mm_per_s": 0.49, "Vzz_1e21_V_per_m2": -5.41, "asymmetry": 0.75, "Vzz_axis": "at 37° to its shortest bond (to Pt)"}}}, "structure": {"cell": {"a": 4.83, "b": 4.553, "c": 10.289, "beta": 95.35}, "sites": [["Ca", "2e", 0.2403, 0.25, 0.2402], ["Pt", "2e", 0.288, 0.25, 0.6345], ["Pt", "2e", 0.8299, 0.25, 0.0014], ["In", "2e", 0.7619, 0.25, 0.5079], ["Sn", "2e", 0.3119, 0.25, 0.8865]], "relaxed_in": "r²SCAN", "starting_structure": "a calculated one from the Open Quantum Materials Database"}, "ground_state": {"method": "r²SCAN", "program": "dft", "energy_above_hull_meV_per_atom": 41, "magnetic_order": "none"}, "notes_on_the_results": {"notes": ["By Löwdin's projections, Sn's valence shell holds 1.43 s and 2.82 p electrons, of which the p orbital along the axis of Vzz holds 0.97 electrons, and the two across it 0.93 each on average. These counts move charge from anions to cations, so they compare only between sites with like neighbours, and to about 0.03 electron. In our tests an imbalance of under 0.2 electron followed the gradient poorly. In a few test crystals an s electron was worth about +3.6 mm/s of shift, and a p electron −0.4."]}, "run_times": {"this_property": ["r²SCAN single point with electric field gradients, 2 runs (10 atoms): 22 s (880 k-points) and 37 s (1,728 k-points) on 16 vCPUs (AMD EPYC).", "r²SCAN single point (10 atoms, 420 k-points): 20 s on 16 vCPUs (AMD EPYC).", "Together these used 21 vCPU-minutes."]}}